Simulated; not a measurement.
{"series": "A free film of a compound in the phase polar orthorhombic (Pca2₁) with (111) faces, 5 layers of cations thick, at its crystal's own lattice, with 1 × (OH⁻ added on the polarisation's positive face and H⁺ added on its negative one) in the cell", "what_changes": "the compound", "about": "These values are gathered from the members' own records, and the series may have further members that aren't given here. A pair of members is compared in the methods that have both. The methods disagree on it if two put it in opposite orders, each by more than any stated margin, and it's otherwise too close to tell if one is within that margin. Signs are counted likewise. A percentage is null where the mean size is within the margin. Agreement between methods doesn't show that they're right.", "quantities": [{"quantity": "the mean surface energy of its two faces, against free H2O at 0 K, in J/m²", "methods_and_checks": ["Single points, in VASP unless another code is named, on r²SCAN+rVV10 structures that the learned potential PET-MAD searched, at 0 K with static nuclei. One-shot HSE06 is HSE06's energy and levels on r²SCAN+rVV10's orbitals, without self-consistency. It hasn't been checked against measurements. A search with twice the effort, from another seed, found a lower form, by over 0.02 J/m², in 3 of 34 films with an ending or moved ions that keep their phase. The largest gain was 0.09 J/m², or 8% of their mean surface energy. The records give the forms so found, but a film with no such start may have missed as much."], "members": [{"member": "HfO2", "r²SCAN+rVV10": 1.283, "r²SCAN": 1.061, "PBEsol": 0.999, "LDA": 1.17, "one-shot HSE06": 0.973}, {"member": "ZrO2", "r²SCAN+rVV10": 1.167, "r²SCAN": 0.964, "PBEsol": 0.931, "LDA": 1.097, "one-shot HSE06": 0.916}, {"member": "Hf0.5Zr0.5O2", "r²SCAN+rVV10": 1.224, "r²SCAN": 1.012, "PBEsol": 0.966, "LDA": 1.134, "one-shot HSE06": 0.947}], "agreement": {"margin": 0.02, "all methods": {"on_each_member's_sign": {"agree": 3, "disagree": 0}, "on_each_pair's_order": {"agree": 3, "disagree": 0}}, "r²SCAN against r²SCAN+rVV10": {"on_each_member's_sign": {"agree": 3, "disagree": 0}, "on_each_pair's_order": {"agree": 3, "disagree": 0}, "mean_difference": -0.212, "mean_absolute_difference_as_percent_of_the_mean_size": 17.3, "mean_absolute_difference_in_changes_between_members_as_percent_of_their_mean_size": 16.4}, "PBEsol against r²SCAN+rVV10": {"on_each_member's_sign": {"agree": 3, "disagree": 0}, "on_each_pair's_order": {"agree": 3, "disagree": 0}, "mean_difference": -0.259, "mean_absolute_difference_as_percent_of_the_mean_size": 21.2, "mean_absolute_difference_in_changes_between_members_as_percent_of_their_mean_size": 41.4}, "LDA against r²SCAN+rVV10": {"on_each_member's_sign": {"agree": 3, "disagree": 0}, "on_each_pair's_order": {"agree": 3, "disagree": 0}, "mean_difference": -0.091, "mean_absolute_difference_as_percent_of_the_mean_size": 7.4, "mean_absolute_difference_in_changes_between_members_as_percent_of_their_mean_size": 37.1}, "one-shot HSE06 against r²SCAN+rVV10": {"on_each_member's_sign": {"agree": 3, "disagree": 0}, "on_each_pair's_order": {"agree": 3, "disagree": 0}, "mean_difference": -0.279, "mean_absolute_difference_as_percent_of_the_mean_size": 22.8, "mean_absolute_difference_in_changes_between_members_as_percent_of_their_mean_size": 50.9}}}, {"quantity": "the film's energy over the compound's usual crystal, against free H2O at 0 K, in meV per cation", "methods_and_checks": ["Single points, in VASP unless another code is named, on r²SCAN+rVV10 structures that the learned potential PET-MAD searched, at 0 K with static nuclei. One-shot HSE06 is HSE06's energy and levels on r²SCAN+rVV10's orbitals, without self-consistency. It hasn't been checked against measurements. A search with twice the effort, from another seed, found a lower form, by over 0.02 J/m², in 3 of 34 films with an ending or moved ions that keep their phase. The largest gain was 0.09 J/m², or 8% of their mean surface energy. The records give the forms so found, but a film with no such start may have missed as much."], "members": [{"member": "HfO2", "r²SCAN+rVV10": 404.6, "r²SCAN": 359.1, "PBEsol": 340.1, "LDA": 376.5, "one-shot HSE06": 344.5}, {"member": "ZrO2", "r²SCAN+rVV10": 368.1, "r²SCAN": 325.3, "PBEsol": 318.3, "LDA": 353.4, "one-shot HSE06": 323.9}, {"member": "Hf0.5Zr0.5O2", "r²SCAN+rVV10": 385.6, "r²SCAN": 341.3, "PBEsol": 328.8, "LDA": 364.6, "one-shot HSE06": 334.5}], "agreement": {"margin": 3.0, "all methods": {"on_each_member's_sign": {"agree": 3, "disagree": 0}, "on_each_pair's_order": {"agree": 3, "disagree": 0}}, "r²SCAN against r²SCAN+rVV10": {"on_each_member's_sign": {"agree": 3, "disagree": 0}, "on_each_pair's_order": {"agree": 3, "disagree": 0}, "mean_difference": -44.2, "mean_absolute_difference_as_percent_of_the_mean_size": 11.4, "mean_absolute_difference_in_changes_between_members_as_percent_of_their_mean_size": 7.4}, "PBEsol against r²SCAN+rVV10": {"on_each_member's_sign": {"agree": 3, "disagree": 0}, "on_each_pair's_order": {"agree": 3, "disagree": 0}, "mean_difference": -57.0, "mean_absolute_difference_as_percent_of_the_mean_size": 14.8, "mean_absolute_difference_in_changes_between_members_as_percent_of_their_mean_size": 40.3}, "LDA against r²SCAN+rVV10": {"on_each_member's_sign": {"agree": 3, "disagree": 0}, "on_each_pair's_order": {"agree": 3, "disagree": 0}, "mean_difference": -21.3, "mean_absolute_difference_as_percent_of_the_mean_size": 5.5, "mean_absolute_difference_in_changes_between_members_as_percent_of_their_mean_size": 36.7}, "one-shot HSE06 against r²SCAN+rVV10": {"on_each_member's_sign": {"agree": 3, "disagree": 0}, "on_each_pair's_order": {"agree": 3, "disagree": 0}, "mean_difference": -51.8, "mean_absolute_difference_as_percent_of_the_mean_size": 13.4, "mean_absolute_difference_in_changes_between_members_as_percent_of_their_mean_size": 43.6}}}, {"quantity": "the film's gap, in eV", "methods_and_checks": ["Single points, in VASP unless another code is named, on r²SCAN+rVV10 structures that the learned potential PET-MAD searched, at 0 K with static nuclei. One-shot HSE06 is HSE06's energy and levels on r²SCAN+rVV10's orbitals, without self-consistency. The crystals' ionisation energies in HSE06, one-shot or self-consistent, against 9 from photoemission on oxides and GaN: 7% off on average (our mark is 10%), and 3 are too large in size; the changes between them are 71% off (mark 50%), and 24 of 27 go the right way. This missed our marks. A search with twice the effort, from another seed, found a lower form, by over 0.02 J/m², in 3 of 34 films with an ending or moved ions that keep their phase. The largest gain was 0.09 J/m², or 8% of their mean surface energy. The records give the forms so found, but a film with no such start may have missed as much. With hydrogen on the faces, the levels depend on which of several nearly tied arrangements is lowest. In 33 of our first 94 watered films with several forms, those within 0.1 eV of each other differed by over 0.5 eV in the vacuum's step, and by up to 1.9 eV, or 30% of an ionisation energy. One-shot gaps are wider than self-consistent ones by 10% in TiO2, 32% in CeO2, and within 5% of them in our other compounds that had both."], "members": [{"member": "HfO2", "r²SCAN+rVV10": 4.45, "one-shot HSE06": 5.69}, {"member": "ZrO2", "r²SCAN+rVV10": 4.1, "one-shot HSE06": 5.32}, {"member": "Hf0.5Zr0.5O2", "r²SCAN+rVV10": 4.14, "one-shot HSE06": 5.38}], "agreement": {"margin": 0.05, "one-shot HSE06 against r²SCAN+rVV10": {"on_each_member's_sign": {"agree": 3, "disagree": 0}, "on_each_pair's_order": {"agree": 2, "disagree": 0, "too_close_to_tell": 1}, "mean_difference": 1.23, "mean_absolute_difference_as_percent_of_the_mean_size": 29.2, "mean_absolute_difference_in_changes_between_members_as_percent_of_their_mean_size": 5.7}}}, {"quantity": "the crystal's ionisation energy through the film's faces, as their mean, in eV", "methods_and_checks": ["Single points, in VASP unless another code is named, on r²SCAN+rVV10 structures that the learned potential PET-MAD searched, at 0 K with static nuclei. One-shot HSE06 is HSE06's energy and levels on r²SCAN+rVV10's orbitals, without self-consistency. The crystals' ionisation energies in HSE06, one-shot or self-consistent, against 9 from photoemission on oxides and GaN: 7% off on average (our mark is 10%), and 3 are too large in size; the changes between them are 71% off (mark 50%), and 24 of 27 go the right way. This missed our marks. A search with twice the effort, from another seed, found a lower form, by over 0.02 J/m², in 3 of 34 films with an ending or moved ions that keep their phase. The largest gain was 0.09 J/m², or 8% of their mean surface energy. The records give the forms so found, but a film with no such start may have missed as much. With hydrogen on the faces, the levels depend on which of several nearly tied arrangements is lowest. In 33 of our first 94 watered films with several forms, those within 0.1 eV of each other differed by over 0.5 eV in the vacuum's step, and by up to 1.9 eV, or 30% of an ionisation energy. One-shot gaps are wider than self-consistent ones by 10% in TiO2, 32% in CeO2, and within 5% of them in our other compounds that had both."], "members": [{"member": "HfO2", "r²SCAN+rVV10": 6.76, "one-shot HSE06": 7.52}, {"member": "ZrO2", "r²SCAN+rVV10": 6.66, "one-shot HSE06": 7.41}, {"member": "Hf0.5Zr0.5O2", "r²SCAN+rVV10": 6.69, "one-shot HSE06": 7.44}], "agreement": {"margin": 0.05, "one-shot HSE06 against r²SCAN+rVV10": {"on_each_member's_sign": {"agree": 3, "disagree": 0}, "on_each_pair's_order": {"agree": 2, "disagree": 0, "too_close_to_tell": 1}, "mean_difference": 0.753, "mean_absolute_difference_as_percent_of_the_mean_size": 11.2, "mean_absolute_difference_in_changes_between_members_as_percent_of_their_mean_size": 10.0}}}, {"quantity": "the energy of the change from the bare film, against free H2O at 0 K, in eV for each pair of charges", "methods_and_checks": ["Single points, in VASP unless another code is named, on r²SCAN+rVV10 structures that the learned potential PET-MAD searched, at 0 K with static nuclei. One-shot HSE06 is HSE06's energy and levels on r²SCAN+rVV10's orbitals, without self-consistency. It hasn't been checked against measurements. A search with twice the effort, from another seed, found a lower form, by over 0.02 J/m², in 3 of 34 films with an ending or moved ions that keep their phase. The largest gain was 0.09 J/m², or 8% of their mean surface energy. The records give the forms so found, but a film with no such start may have missed as much."], "members": [{"member": "HfO2", "r²SCAN+rVV10": -2.69, "r²SCAN": -2.473, "PBEsol": -2.371, "LDA": -2.797, "one-shot HSE06": -2.154}, {"member": "ZrO2", "r²SCAN+rVV10": -2.41, "r²SCAN": -2.197, "PBEsol": -2.055, "LDA": -2.495, "one-shot HSE06": -1.882}, {"member": "Hf0.5Zr0.5O2", "r²SCAN+rVV10": -2.481, "r²SCAN": -2.275, "PBEsol": -2.18, "LDA": -2.585, "one-shot HSE06": -1.971}], "agreement": {"margin": 0.03, "all methods": {"on_each_member's_sign": {"agree": 3, "disagree": 0}, "on_each_pair's_order": {"agree": 3, "disagree": 0}}, "r²SCAN against r²SCAN+rVV10": {"on_each_member's_sign": {"agree": 3, "disagree": 0}, "on_each_pair's_order": {"agree": 3, "disagree": 0}, "mean_difference": 0.212, "mean_absolute_difference_as_percent_of_the_mean_size": 8.4, "mean_absolute_difference_in_changes_between_members_as_percent_of_their_mean_size": 3.9}, "PBEsol against r²SCAN+rVV10": {"on_each_member's_sign": {"agree": 3, "disagree": 0}, "on_each_pair's_order": {"agree": 3, "disagree": 0}, "mean_difference": 0.325, "mean_absolute_difference_as_percent_of_the_mean_size": 12.9, "mean_absolute_difference_in_changes_between_members_as_percent_of_their_mean_size": 19.3}, "LDA against r²SCAN+rVV10": {"on_each_member's_sign": {"agree": 3, "disagree": 0}, "on_each_pair's_order": {"agree": 3, "disagree": 0}, "mean_difference": -0.0987, "mean_absolute_difference_as_percent_of_the_mean_size": 3.9, "mean_absolute_difference_in_changes_between_members_as_percent_of_their_mean_size": 7.9}, "one-shot HSE06 against r²SCAN+rVV10": {"on_each_member's_sign": {"agree": 3, "disagree": 0}, "on_each_pair's_order": {"agree": 3, "disagree": 0}, "mean_difference": 0.525, "mean_absolute_difference_as_percent_of_the_mean_size": 20.8, "mean_absolute_difference_in_changes_between_members_as_percent_of_their_mean_size": 9.3}}}, {"quantity": "the mean surface stress, in N/m", "methods_and_checks": ["Single points, in VASP unless another code is named, on r²SCAN+rVV10 structures that the learned potential PET-MAD searched, at 0 K with static nuclei. One-shot HSE06 is HSE06's energy and levels on r²SCAN+rVV10's orbitals, without self-consistency. It hasn't been checked against measurements. A search with twice the effort, from another seed, found a lower form, by over 0.02 J/m², in 3 of 34 films with an ending or moved ions that keep their phase. The largest gain was 0.09 J/m², or 8% of their mean surface energy. The records give the forms so found, but a film with no such start may have missed as much."], "members": [{"member": "HfO2", "r²SCAN+rVV10": 4.26}, {"member": "ZrO2", "r²SCAN+rVV10": 3.89}, {"member": "Hf0.5Zr0.5O2", "r²SCAN+rVV10": 4.11}]}, {"quantity": "the vacuum's level beside the polarisation's negative face, over that beside its positive one, in eV", "methods_and_checks": ["Single points, in VASP unless another code is named, on r²SCAN+rVV10 structures that the learned potential PET-MAD searched, at 0 K with static nuclei. One-shot HSE06 is HSE06's energy and levels on r²SCAN+rVV10's orbitals, without self-consistency. It hasn't been checked against measurements. A search with twice the effort, from another seed, found a lower form, by over 0.02 J/m², in 3 of 34 films with an ending or moved ions that keep their phase. The largest gain was 0.09 J/m², or 8% of their mean surface energy. The records give the forms so found, but a film with no such start may have missed as much. With hydrogen on the faces, the levels depend on which of several nearly tied arrangements is lowest. In 33 of our first 94 watered films with several forms, those within 0.1 eV of each other differed by over 0.5 eV in the vacuum's step, and by up to 1.9 eV, or 30% of an ionisation energy."], "members": [{"member": "HfO2", "r²SCAN+rVV10": -0.48, "r²SCAN": -0.48, "PBEsol": -0.45, "LDA": -0.44}, {"member": "ZrO2", "r²SCAN+rVV10": -0.38, "r²SCAN": -0.39, "PBEsol": -0.36, "LDA": -0.36}, {"member": "Hf0.5Zr0.5O2", "r²SCAN+rVV10": -0.54, "r²SCAN": -0.54, "PBEsol": -0.5, "LDA": -0.5}], "agreement": {"margin": 0.05, "all methods": {"on_each_member's_sign": {"agree": 3, "disagree": 0}, "on_each_pair's_order": {"agree": 2, "disagree": 0, "too_close_to_tell": 1}}, "r²SCAN against r²SCAN+rVV10": {"on_each_member's_sign": {"agree": 3, "disagree": 0}, "on_each_pair's_order": {"agree": 3, "disagree": 0}, "mean_difference": -0.00333, "mean_absolute_difference_as_percent_of_the_mean_size": 0.7, "mean_absolute_difference_in_changes_between_members_as_percent_of_their_mean_size": 6.3}, "PBEsol against r²SCAN+rVV10": {"on_each_member's_sign": {"agree": 3, "disagree": 0}, "on_each_pair's_order": {"agree": 2, "disagree": 0, "too_close_to_tell": 1}, "mean_difference": 0.03, "mean_absolute_difference_as_percent_of_the_mean_size": 6.4, "mean_absolute_difference_in_changes_between_members_as_percent_of_their_mean_size": 12.5}, "LDA against r²SCAN+rVV10": {"on_each_member's_sign": {"agree": 3, "disagree": 0}, "on_each_pair's_order": {"agree": 3, "disagree": 0}, "mean_difference": 0.0333, "mean_absolute_difference_as_percent_of_the_mean_size": 7.1, "mean_absolute_difference_in_changes_between_members_as_percent_of_their_mean_size": 12.5}}}, {"quantity": "the polar shift in the film's middle, as a percentage of the crystal's", "methods_and_checks": ["Single points, in VASP unless another code is named, on r²SCAN+rVV10 structures that the learned potential PET-MAD searched, at 0 K with static nuclei. One-shot HSE06 is HSE06's energy and levels on r²SCAN+rVV10's orbitals, without self-consistency. It hasn't been checked against measurements. A search with twice the effort, from another seed, found a lower form, by over 0.02 J/m², in 3 of 34 films with an ending or moved ions that keep their phase. The largest gain was 0.09 J/m², or 8% of their mean surface energy. The records give the forms so found, but a film with no such start may have missed as much. With hydrogen on the faces, the levels depend on which of several nearly tied arrangements is lowest. In 33 of our first 94 watered films with several forms, those within 0.1 eV of each other differed by over 0.5 eV in the vacuum's step, and by up to 1.9 eV, or 30% of an ionisation energy."], "members": [{"member": "HfO2", "r²SCAN+rVV10": 104.0}, {"member": "ZrO2", "r²SCAN+rVV10": 104.0}, {"member": "Hf0.5Zr0.5O2", "r²SCAN+rVV10": 105.0}]}]}